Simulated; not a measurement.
{"formula": "Mg14MnAl", "space_group": "Amm2", "property": "relaxed structure and formation energy", "method": {"name": "r²SCAN", "program": "dft", "known_error": "On magnetic metals in our tests, it missed measured formation enthalpies by 0.08 eV per atom and volumes by 2% on average. Its competing phases and elements may have used any of our builds. Put on one zero, their energies agreed within 0.13 meV per atom in nine of ten, but about one magnetic run in fifty ended in another state."}, "notes": ["A learned potential took the relaxation's first steps, and DFT finished it. No distortion of lower symmetry was looked for, except any that an order of spins or orbitals brings, so the crystal may be unstable against one.", "The hull is built from a list of measured and predicted phases of these elements, in the same method. Most of those were relaxed by a learned potential and then loosely by DFT, which in a few left the potential's cell as it was.", "In our tests the cohesive energies of 22 transition metals missed by 0.4 eV per atom on average, and a compound carries its elements' errors in proportion.", "The states at the Fermi level are averaged over about 0.1 eV.", "A label such as Mg1 counts that element's sites, in the structure's order.", "The formation energy is relative to hcp Mg, antiferromagnetic δ-Mn (lower in r²SCAN than its usual form) and fcc Al.", "The relaxed crystal is itself among the listed phases, one from the Materials Project.", "r²SCAN can give a metal moments that are too large, or that the real one lacks, and can choose the wrong order."], "caution": "Some of these results are doubtful; see the notes after them.", "structure": {"cell": {"a": 10.106, "b": 6.248, "c": 10.877}, "sites": [["Mg", "2a", 0, 0, 0.0001], ["Mg", "2a", 0, 0, 0.5], ["Mg", "4c", 0.2533, 0, 0.1656], ["Mg", "4c", 0.2535, 0, 0.6647], ["Mg", "4d", 0, 0.2503, 0.7517], ["Mg", "4e", 0.5, 0.2489, 0.7486], ["Mg", "8f", 0.2605, 0.2483, 0.4189], ["Mn", "2b", 0.5, 0, 0.5028], ["Al", "2b", 0.5, 0, 0.0016]], "relaxed_in": "r²SCAN", "before_relaxation": {"source": "a calculated one from the Alexandria database", "space_group": "Amm2", "cell": {"a": 10.221, "b": 6.229, "c": 10.866}, "sites": [["Mg", "2a", 0, 0, 0], ["Mg", "2a", 0, 0, 0.5001], ["Mg", "4c", 0.2524, 0, 0.1663], ["Mg", "4c", 0.2555, 0, 0.6645], ["Mg", "4d", 0, 0.2497, 0.7519], ["Mg", "4e", 0.5, 0.2498, 0.7481], ["Mg", "8f", 0.2633, 0.2475, 0.4198], ["Mn", "2b", 0.5, 0, 0.5029], ["Al", "2b", 0.5, 0, 0.0024]]}}, "values": {"formation_energy_eV_per_atom": 0.024, "energy_above_hull_meV_per_atom": 65, "cohesive_energy_eV_per_atom": 1.9, "band_gap_eV": 0.0, "states_at_fermi_level_per_eV_per_atom": 0.4, "unenhanced_sommerfeld_coefficient_mJ_per_K2_per_mol_of_atoms": 0.95, "density_g_per_cm3": 2.04, "volume_Å3_per_atom": 21.46, "magnetic_order": "ferromagnetic", "kind_of_order_is_decided_in_this_method": true, "net_moment_μB_per_formula_unit": 3.93, "dimensions_of_bonding": 3, "is_polar": true, "nearest_neighbours_Å": {"Mg–Al": 3.02, "Mg–Mn": 3.02, "Mg–Mg": 3.05}, "neighbours": {"Mg1, Mg2 and Mg5": "12 Mg at 3.12 to 3.20 Å [anticuboctahedron]", "Mg3": "1 Al at 3.07 Å and 11 Mg at 3.08 to 3.16 Å [anticuboctahedron]", "Mg4": "1 Mn at 3.05 Å and 11 Mg at 3.08 to 3.18 Å [anticuboctahedron]", "Mg6": "8 Mg at 3.05 to 3.14 Å, 2 Mn at 3.09 and 3.18 Å and 2 Al at 3.11 and 3.16 Å [anticuboctahedron]", "Mg7": "1 Mn at 3.02 Å, 1 Al at 3.02 Å and 10 Mg at 3.05 to 3.20 Å [anticuboctahedron]", "Mn": "10 Mg at 3.02 to 3.18 Å and 2 Al at 3.12 Å [anticuboctahedron]", "Al": "10 Mg at 3.02 to 3.16 Å and 2 Mn at 3.12 Å [anticuboctahedron]"}, "lowest_mixture_of_other_formulas": [{"formula": "Mg", "share_of_atoms": 0.875}, {"formula": "MnAl", "space_group": "P4/mmm", "share_of_atoms": 0.125, "formation_energy_eV_per_atom": -0.324, "structure_is_from": "the Materials Project"}], "energy_above_that_mixture_meV_per_atom": 65}, "notes_on_the_results": {"notes": ["Another structure of this formula, one from the Materials Project in space group P-6m2, lies 4 meV per atom above the crystal, which counts as a tie, and has nearly the same volume."]}, "run_times": {"relaxation_and_ground_state": ["The learned potential PET-OMat, first guess at the structure, which DFT may not use (16 atoms): 10 s on 4 vCPUs (AMD EPYC).", "r²SCAN single point (16 atoms, 32 k-points, spin-polarised): 48 s on 4 vCPUs (Intel Xeon).", "r²SCAN single point, 13 runs (spin-polarised): from 19 s (16 atoms, 108 k-points, light settings) to 8.3 min (64 atoms, 192 k-points) on 16 vCPUs (Intel Xeon), summing to 24 min.", "r²SCAN relaxation, 4 runs (spin-polarised, 4 steps): from 52 s (16 atoms, 120 k-points) to 9.3 min (64 atoms, 192 k-points) on 16 vCPUs (Intel Xeon), summing to 17 min.", "r²SCAN single point with band energies (16 atoms, 768 k-points, bands at 134 k-points, spin-polarised): 2.6 min on 16 vCPUs (Intel Xeon).", "Together these used 12 vCPU-hours."]}}